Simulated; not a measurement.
{"formula": "Nb5C2", "space_group": "C2/c", "property": "plasma frequency and Fermi velocity", "method": {"name": "r²SCAN", "program": "The DFT code and BoltzTraP2 26.3.1", "known_error": "In our tests on 28 metals, its plasma frequencies missed the measured ones by 13% in the median and were mostly too high, most of all in the magnets Fe and FeSn, at 1.7 and 2.6 times the measured."}, "notes": ["BoltzTraP2 interpolated the bands from 2249 irreducible k-points. The sums over the Fermi surface are at 300 K, without spin–orbit coupling. The plasma frequency is Drude's, unscreened. All electrons are taken to have one mean free path λ, which isn't calculated. Correlations that make electrons heavier are left out."], "structure": {"cell": {"a": 13.884, "b": 5.477, "c": 5.715, "beta": 107.59}, "sites": [["Nb", "4e", 0, 0.1027, 0.25], ["Nb", "8f", 0.1019, 0.4039, 0.9187], ["Nb", "8f", 0.2005, 0.094, 0.6536], ["C", "8f", 0.1501, 0.2517, 0.2888]], "relaxed_in": "r²SCAN", "starting_structure": "a calculated one from the Alexandria database"}, "values": {"plasma_frequency_eV": 2.58, "rms_fermi_velocity_1e5_m_per_s": 2.58, "resistivity_times_mean_free_path_1e-16_ohm_m2": 20.8, "lowest_plasma_frequency_eV": 2.31, "highest_plasma_frequency_eV": 2.79, "resistivity_times_mean_free_path_along_best_axis_1e-16_ohm_m2": 17.4, "resistivity_times_mean_free_path_along_worst_axis_1e-16_ohm_m2": 25.2}, "ground_state": {"method": "r²SCAN", "program": "dft", "energy_above_hull_meV_per_atom": 89, "magnetic_order": "none"}, "notes_on_the_results": {"notes": ["The plasma frequency is 2.79 eV at 20° from [10−1], 2.61 at 27° from [101] and 2.31 along b, with a root mean square of 2.58. On their own k-mesh, these sums have 0.57 states per eV and atom at the Fermi level.", "The resistivity times λ is 17.4 × 10⁻¹⁶ Ω m² at 5° from [10−1], 21.2 at 24° from the normal to the ab plane and 25.2 along b, with a harmonic mean of 20.8."]}, "run_times": {"this_property": ["r²SCAN single point with band energies, 8 runs (14 atoms, 243 k-points): from 11 s (bands at 104 k-points) to 42 s (bands at 1,125 k-points) on 16 vCPUs (AMD EPYC), summing to 3.4 min.", "BoltzTraP2, band interpolation and Boltzmann transport, 4 runs (14 atoms, 9 bands): from 4 s (104 irreducible k-points) to 30 s (2,249 irreducible k-points) on 4 vCPUs (AMD EPYC), summing to 43 s.", "Together these used 57 vCPU-minutes."]}}